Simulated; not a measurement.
{"property": "core-level binding energies and their shifts (XPS)", "surface": "amorphous Al₂O₃ with 7.2 OH per nm²", "species": "B2H6 (diborane), after a reaction on the surface. 1 of its B is bonded to 1 O of the surface. It has rearranged. Within the adsorbate 1 B–H bond opened.", "structure_from": "r²SCAN+rVV10 in our DFT code relaxed it, after a search with a learned potential. That search was for the whole adsorbate and met this product on the way, so other products may lie lower, and the barrier to it wasn't calculated. In that functional it lies at -0.96 eV from the clean slab and the free adsorbate.", "series": ["Core levels of the products of the adsorption of B2H6 on hydroxylated amorphous oxides, changing the oxide"], "slab": "The slab was cut from a glass that the learned potential PET-MAD-S 1.6 quenched from the melt, and that r²SCAN+rVV10 relaxed to zero stress. Its lower part is held, and carries three split water molecules. That potential placed the water, and annealed the slab, and r²SCAN+rVV10 then chose among several forms. Here its cell has 36 Al, 61 O, 20 H and 2 B in all, on 1.11 nm², which makes 0.90 of the added species per nm². This is one patch of 1.1 nm² of one glass, whose sites differ from each other and from other patches'. The clean face is metastable, as a rearranged form of a slab of 111 atoms lies about 1.0 eV lower in r²SCAN+rVV10.", "definition": "A binding energy is the energy that takes one electron out of that atom's core shell, with the other electrons relaxed and the nuclei held, as in the main line of an X-ray photoelectron spectrum (XPS). It counts from the clean face's vacuum level, with the substrate's own lines held where they are on the clean face, as spectra are aligned in practice. A measured spectrum counts from the sample's Fermi level, and so lies several eV lower, so it's the distances between the lines here, the substrate's included, that compare with one. A shift is this line less the other, so that a positive one is a higher binding energy. Its initial-state part is the change in the depth of the shell's Kohn–Sham level without a hole, and its final-state part is the rest, which is negative where the hole is better screened. Satellites, multiplets and vibrations are left out.", "method": "Plane-wave PAW DFT in VASP 6.6.1, in r²SCAN, HSE06 and PBEsol, all on that one structure, with a cutoff of 450 eV, real-space projectors, Gaussian smearing of 0.05 eV, the Γ point, and the Coulomb kernel cut off across the vacuum. The PAW files are Al_GW, O, H and B. Each energy is the difference of two self-consistent total energies, with and without the hole (ΔSCF). The hole is spherical and has no spin, and the rest of the core is frozen. The runs have no spin. The electron leaves the slab. Our own classical correction turns the thin slab, with a hole in every cell, into a thick solid with one hole. It treats the hole as a charge in a layered dielectric (after Komsa and Pasquarello, Phys. Rev. Lett. 110, 095505, 2013), whose permittivity is the slab's own answer to a field in r²SCAN. With a hole the bands' fillings are held, with few or no empty bands, so VASP's warnings of too few bands and of their order are expected. The energy is minimised until a step gains under 3 meV, or for at most 16 steps (twice, if those still gain over 30), in PBEsol from the ground state's orbitals, and then in each other functional from the last one's. That aims at the state which grows out of the ground state, though where the hole pulls an empty level down, electrons can drift into it. Charges are Bader's, from critic2, and count the hole's own. They're only a rough guide to a shift, since a hole makes its atom's basin swell, and the border between two atoms of one element moves easily. So a species' gain of Bader electrons overstates what the hole draws from the slab, most of all where its atom is bonded to the surface. A bond here is a distance within about 0.4 Å of the sum of two covalent radii.", "scale": "The calculation gives only differences, so each functional is made to match one measured line of each element, which no shift depends on: B 1s at 199.98 eV in BCl3 gas (as given by Beach, 1985); O 1s at 539.9 eV in H2O gas (as given by Ozaki et al., 2016); Al 2p3/2 at 72.7 eV from the Fermi level in aluminium (as given by Preobrajenski et al., 2021), with HSE06 made to match r²SCAN on AlCl3 gas instead. ", "known_errors": "Our lab check was on OH, water and small molecules on oxides, half of them on TiO₂. r²SCAN missed 14 measured shifts between two lines of one element in one sample by 0.30 eV on average, or 11% of their mean size (HSE06 by 0.31 eV and PBEsol by 0.29 eV), and by 1.1 at most, and had the right sign in 14 of the 14 of 0.2 eV or more. It missed 4 distances between lines of unlike elements by 0.34 eV on average, or 0.16% (HSE06 by 0.26 eV and PBEsol by 0.53 eV), and by 0.5 at most. That met our own marks. It had no case like this one, with such a species on this sort of substrate, so these values' errors may be larger. The scale of Al is set in a metallic crystal, and carries over to other materials less well. On such scales r²SCAN's binding energies of gases were off from measurements by -0.1 to +0.1 eV for Sn, -1.2 to -0.3 eV for Ti, -1.1 to -0.3 eV for Cr, +0.3 to +0.4 eV for Fe and +0.2 to +0.9 eV for Co (at most 0.3%), and no other element was tested. A distance between such a line and another element's has that error too, and shifts between like compounds should be surer. On the molecules by which we chose the PAW files, r²SCAN's shifts differed on average from those of all-electron PySCF, whose whole core relaxes, by 0.10 eV for B (3%; 5 molecules; 0.12 eV in the final-state part alone), 0.03 eV for O (2%; 8 molecules; 0.05 eV in the final-state part alone) and 0.15 eV for Al (6%; 6 molecules; 0.09 eV in the final-state part alone). In tests on a few insulators and semiconductors, a line moved by 0.03 eV on average and 0.16 at most with the holes twice as far apart, at the same coverage (21 holes, in PBEsol); by 0.03 eV on average and 0.10 at most with a thicker slab (9 holes, in PBEsol); by 0.01 eV on average and 0.08 at most with a finer k-mesh (15 holes, in PBEsol); by 0.03 eV on average and 0.13 at most with a cutoff of 600 eV and exact projectors (9 holes, in r²SCAN). Between our thin slabs of one compound, the distance of the substrate's own lines from each other varies by up to about 0.4 eV (0.7 in SrTiO₃). No shift of a surface species from a free molecule was checked against measurements, and such a one also has the error of the face's vacuum level. The lines are for this coverage, and include the field of the species in the other cells. In three PBEsol tests outside metals, a quarter of the coverage moved a line by 0.14 to 0.37 eV, or 14 to 27% of the species' change to the vacuum level. A line also depends on its structure: bonds 0.02 Å shorter moved one molecule's Hf 4f by 0.22 eV.", "substrate": {"about": "Its own lines are of a hole on one atom near the clean slab's middle, which is only 5 Å under its outermost atoms, moved by their initial-state shifts to the mean of that element's atoms there.", "binding_energy_eV": {"Al 2p3/2": {"r²SCAN": 79.2, "HSE06": 79.16, "PBEsol": 78.93}, "O 1s": {"r²SCAN": 536.03, "HSE06": 535.99, "PBEsol": 536.04}}, "standard_deviation_of_those_atoms'_levels_in_r²SCAN_eV": {"Al": 0.38, "O": 0.44}, "electronic_permittivity_in_the_slab's_middle_in_r²SCAN": 2.8, "change_of_the_vacuum_level_from_the_clean_face's_in_r²SCAN_eV": 0.6}, "lines": [{"line": "B 1s", "atom": "B1", "which_is": "B in B2H6, bonded to 3 H, and to O of the surface", "atoms_like_it_with_itself": 1, "bond_lengths_ang": {"H": [1.2, 1.21, 1.33], "surface O": [1.48]}, "height_over_the_clean_face's_outermost_heavy_atom_ang": 0.5, "binding_energy_eV": {"r²SCAN": 195.52, "HSE06": 195.39, "PBEsol": 195.65}, "shifts": [{"from": "free B2H6's B bonded to 4 H and B", "eV": {"r²SCAN": -1.28, "HSE06": -1.26, "PBEsol": -1.36}, "initial-state_part_in_r²SCAN_eV": 0.01, "final-state_part_in_r²SCAN_eV": -1.29}], "in_r²SCAN": {"bader_charge_without_and_with_the_hole_e": [1.95, 0.52], "species'_gain_of_bader_electrons_with_the_hole": 0.38, "correction_for_the_hole's_images_already_included_eV": 3.05}}, {"line": "B 1s", "atom": "B2", "which_is": "B in B2H6, bonded to 4 H", "atoms_like_it_with_itself": 1, "bond_lengths_ang": {"H": [1.21, 1.21, 1.22, 1.29]}, "height_over_the_clean_face's_outermost_heavy_atom_ang": 0.4, "binding_energy_eV": {"r²SCAN": 193.59, "HSE06": 193.44, "PBEsol": 193.79}, "shifts": [{"from": "free B2H6's B bonded to 4 H and B", "eV": {"r²SCAN": -3.21, "HSE06": -3.2, "PBEsol": -3.22}, "initial-state_part_in_r²SCAN_eV": -1.64, "final-state_part_in_r²SCAN_eV": -1.57}], "in_r²SCAN": {"bader_charge_without_and_with_the_hole_e": [1.75, -0.04], "species'_gain_of_bader_electrons_with_the_hole": 0.14, "correction_for_the_hole's_images_already_included_eV": 3.03}}, {"line": "O 1s", "atom": "O3", "which_is": "surface O bonded to H and Al, and to B of the species", "atoms_like_it_with_itself": 1, "bond_lengths_ang": {"H": [0.96], "Al": [1.93], "species B": [1.48]}, "height_over_the_clean_face's_outermost_heavy_atom_ang": -0.5, "binding_energy_eV": {"r²SCAN": 538.8, "HSE06": 538.75, "PBEsol": 538.75}, "shifts": [{"from": "the substrate's own line", "eV": {"r²SCAN": 2.76, "HSE06": 2.76, "PBEsol": 2.71}, "initial-state_part_in_r²SCAN_eV": 1.79, "final-state_part_in_r²SCAN_eV": 0.97}], "in_r²SCAN": {"bader_charge_without_and_with_the_hole_e": [-1.48, -0.91], "correction_for_the_hole's_images_already_included_eV": 2.92}}], "agreement_of_the_functionals": {"shifts_whose_sign_they_agree_on": 3, "shifts_whose_sign_they_disagree_on": 0, "their_mean_span": "0.06 eV, or 2% of the shifts' mean size"}, "clean_face's_top_atoms'_binding_energies_in_r²SCAN_eV": ["O bonded to H and 2 Al, 1.3 Å deep: 537.32", "O bonded to H and 2 Al, 2.4 Å deep: 537.54", "O bonded to H and Al, 0.0 Å deep: 536.31", "O bonded to H and Al, 0.5 Å deep: 537.19", "O bonded to H and 3 Al, 2.9 Å deep: 537.35", "O bonded to 3 Al, 2.8 Å deep: 535.97", "O bonded to 3 Al, 2.8 Å deep: 536.76", "O bonded to 2 Al, 2.5 Å deep: 535.84"], "structure": {"about": "In Å, with z along the outward normal. The atoms with lines are numbered, and the rest of the species and the slab's nearest atoms follow.", "cell_ang": [[10.363, 0.0, 0.0], [-0.074, 10.699, 0.0], [0.0, 0.0, 23.0]], "atoms": ["B1 0.00 0.00 0.00", "B2 -2.16 0.67 -0.15", "O3 -0.14 -1.04 -1.05", "H 0.48 -0.45 1.01", "H -1.14 0.37 0.58", "H 0.54 1.00 -0.41", "H -1.89 1.12 -1.24", "H -2.67 1.48 0.60", "H -2.75 -0.39 -0.16", "H -0.21 -1.92 -0.68", "H 0.45 0.90 -1.98", "H -2.53 -0.85 -1.78", "Al -0.49 -1.03 -2.95", "H -4.61 0.17 -0.39", "H -3.19 3.22 -0.18", "O 0.47 0.60 -2.91", "O 0.15 -2.79 -2.95", "O -2.30 -1.31 -2.61", "O -5.31 0.04 -1.03", "O -3.63 3.98 -0.56", "H -5.15 -1.77 -1.48", "O -2.47 0.85 -4.29", "O -4.40 2.26 -2.89", "Al -3.03 2.53 -4.11", "O -4.85 -2.61 -1.89"]}, "run_times": ["the ground state of a slab in VASP, in PBEsol and then r²SCAN and then HSE06, with its answer to a field (119 atoms): 609 s on 16 vCPUs (AMD EPYC).", "a core hole of a slab in VASP, in PBEsol and then r²SCAN and then HSE06, 3 runs (119 atoms): 304 to 629 s each on 16 vCPUs (AMD EPYC, Intel Xeon)."]}